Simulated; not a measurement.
{"formula": "YbCd", "space_group": "Pm-3m", "property": "phonon spectrum", "method": {"name": "harmonic phonons by finite displacements in r²SCAN", "program": "The DFT code for the forces and phonopy 4.13 for the interpolation, with our own scripts for the force constants and sums", "known_error": "In our tests on crystals that r²SCAN makes metals without moments, the entropy at 298 K was typically 2% from the measured one and at worst 13% too low (13 crystals), the highest optical frequency at Γ, without any longitudinal shift, typically 4% and at worst 14% (14), and the zone's boundary wasn't tested."}, "notes": ["The force constants are from frozen waves at 5 distinct wavevectors, on a superlattice that is at least 10 Å across.", "The electrons are smeared by 0.15 eV, which weakens any anomaly that comes from the Fermi surface.", "The sums over the modes are given whether or not the crystal survives to each temperature, and leave out anharmonicity, thermal expansion and the electrons' part.", "The k-points can move a metal's low modes far: in our tests a denser mesh raised one by half in one metal, and made a large imaginary one real in another.", "An instability that the Fermi surface causes between the calculated wavevectors could be missed, as could a weak one to a uniform strain.", "The Debye temperature is that of a Debye spectrum with the same mean frequency, and can lie far from the usual one, which rests on the sound waves.", "The dispersion's lines are in the reciprocal axes of the conventional cell, and run from Γ up to the wave that doubles the primitive cell. A point with * is interpolated, which is least sure for the lowest branches, and can make a real mode imaginary.", "The values leave out spin–orbit coupling.", "The remaining notes are on the crystal's structure and ground state.", "r²SCAN binds trivalent Yb too weakly, by about 0.6 eV for each Yb atom beyond its usual error, and divalent YbCl₂ by 0.4, in our tests against measurement. It also puts Yb's filled 4f levels too high, which narrows the gap of a compound of divalent Yb or closes it."], "caution": "The crystal's structure or ground state is in some doubt; see the notes after the results.", "structure": {"cell": {"a": 3.743}, "sites": [["Yb", "1a", 0, 0, 0], ["Cd", "1b", 0.5, 0.5, 0.5]], "relaxed_in": "r²SCAN", "starting_structure": "a calculated one from the Materials Project"}, "values": {"has_imaginary_modes": false, "highest_frequency_cm-1": 109, "optical_frequencies_at_gamma_cm-1": [107, 107, 107], "frequencies_at_zone_boundary_cm-1": {"M": [34, 34, 62, 87, 108, 108], "X": [71, 71, 77, 87, 87, 87], "R": [75, 75, 75, 91, 91, 91]}, "dispersion_cm-1": {"(ζ, 0, 0)": {"ζ = 0": [0, 0, 0, 107, 107, 107], "ζ = 1/8*": [24, 24, 27, 105, 105, 105], "ζ = 1/4*": [46, 46, 51, 101, 101, 101], "ζ = 3/8*": [62, 62, 68, 93, 93, 93], "ζ = 1/2": [71, 71, 77, 87, 87, 87]}, "(ζ, ζ, 0)": {"ζ = 0": [0, 0, 0, 107, 107, 107], "ζ = 1/8*": [22, 33, 45, 100, 104, 108], "ζ = 1/4*": [36, 56, 77, 83, 96, 109], "ζ = 3/8*": [37, 52, 63, 89, 102, 109], "ζ = 1/2": [34, 34, 62, 87, 108, 108]}, "(ζ, ζ, ζ)": {"ζ = 0": [0, 0, 0, 107, 107, 107], "ζ = 1/8*": [32, 32, 56, 95, 106, 106], "ζ = 1/4": [54, 54, 64, 94, 102, 102], "ζ = 3/8*": [58, 69, 69, 95, 95, 101], "ζ = 1/2": [75, 75, 75, 91, 91, 91]}}, "density_of_states": {"bin_width_cm-1": 10, "percent_of_modes": [0, 0, 1, 4, 11, 11, 13, 9, 13, 14, 23]}, "mean_frequency_cm-1": 77, "mean_frequency_by_element_cm-1": {"Yb": 75, "Cd": 79}, "debye_temperature_of_the_mean_frequency_K": 148, "widest_gap_cm-1": 0, "zero_point_energy_meV_per_atom": 14.3, "vibrational_free_energy_meV_per_atom": {"50 K": 12, "100 K": 3, "200 K": -33, "298 K": -80, "600 K": -270, "1000 K": -582}, "vibrational_entropy_J_per_K_mol_atoms": {"50 K": 11.2, "100 K": 25.0, "200 K": 41.3, "298 K": 51.1, "600 K": 68.4, "1000 K": 81.1}, "isochoric_heat_capacity_J_per_K_mol_atoms": {"50 K": 16.7, "100 K": 22.4, "200 K": 24.3, "298 K": 24.6, "600 K": 24.9, "1000 K": 24.9}, "isochoric_specific_heat_at_298_K_J_per_g_K": 0.173, "mean_on_site_force_constant_N_per_m": {"Yb": 63, "Cd": 45}, "rms_displacement_along_one_axis_at_298_K_Å": {"Yb": 0.106, "Cd": 0.123}, "rms_displacement_along_one_axis_at_0_K_Å": {"Yb": 0.038, "Cd": 0.046}}, "ground_state": {"method": "r²SCAN", "program": "dft", "energy_above_hull_meV_per_atom": 0, "magnetic_order": "none"}, "notes_on_the_results": {"notes": ["The zone's boundary is listed only where a wave doubles the cell. The softest mode there has 59% of its kinetic energy on Cd and 41% on Yb. Cd moves furthest.", "The spectrum has no gap wider than 6 cm⁻¹.", "The remaining notes are on the crystal's structure and ground state.", "Spin–orbit coupling takes the ground state's density of states at the Fermi level from 1.05 to 2.10 per eV per atom. So large a change may come from a sharp peak, and is then unreliable."]}, "run_times": {"this_property": ["r²SCAN single point (2 atoms, 5,488 k-points): 20 s on 4 vCPUs (Intel Xeon).", "r²SCAN single point, 6 runs: from 24 s (2 atoms, 5,488 k-points) to 2.1 min (8 atoms, 1,372 k-points) on 16 vCPUs (Intel Xeon), summing to 7.8 min.", "phonopy, phonon spectrum and thermal properties from given force constants (2 atoms): 1 s on 4 vCPUs (AMD EPYC).", "phonopy, phonon density of states from given force constants (2 atoms): 1 s on 4 vCPUs (AMD EPYC).", "phonopy, phonon dispersion from given force constants (2 atoms): 1 s on 4 vCPUs (AMD EPYC).", "Together these used 2.1 vCPU-hours."]}}